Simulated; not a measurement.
{"formula": "Cs2RbBAs2", "space_group": "C2/c", "property": "effective masses", "method": {"name": "r²SCAN+rVV10 without spin–orbit coupling or phonons, as the bare bands' conductivity masses, averaged over each edge's carriers at 300 K", "program": "The DFT code and BoltzTraP2 26.3.1", "known_error": "We have no test on bands as narrow as its holes', whose masses depend strongly on the functional, and whose real carriers often hop as small polarons, while in our tests the electrons' masses of 12 semiconductors were 8% off HSE06's."}, "notes": ["A carrier's mass is the harmonic mean over directions.", "The distance to the next band is the least at one k-point, among the states within 0.1 eV of the edge.", "Coordinates of k are in the reciprocal axes of the conventional cell.", "The remaining notes are on the crystal's structure and ground state.", "The gap in r²SCAN+rVV10 is typically 20 to 30% too narrow, by our tests."], "values": {"electron_mass_mₑ": 0.61, "electron_masses_by_direction_mₑ": {"at 11° from [10−1]": 0.37, "at 10° from [101]": 0.62, "along b": 1.7}, "electron_density_of_states_mass_mₑ": 1.1, "effective_density_of_conduction_states_at_300_K_per_cm3": 3e+19, "conduction_bottom_at": "near k = (0.65, 0, −0.38)", "distance_to_the_next_conduction_band_eV": 0.54, "hole_mass_mₑ": 3.0, "hole_masses_by_direction_mₑ": {"at 10° from the normal to the ab plane": 2.2, "along b": 3.0, "at 10° from a": 5.0}, "hole_density_of_states_mass_mₑ": 4.9, "effective_density_of_valence_states_at_300_K_per_cm3": 2.7e+20, "valence_top_at": "near k = (0, 0.55, 0)", "distance_to_the_next_valence_band_eV": 0.0}, "structure": {"cell": {"a": 9.725, "b": 9.861, "c": 9.864, "beta": 110.8}, "sites": [["Cs", "8f", 0.1985, 0.052, 0.4824], ["Rb", "4e", 0, 0.648, 0.25], ["B", "4e", 0, 0.2921, 0.25], ["As", "8f", 0.1249, 0.2888, 0.1433]], "relaxed_in": "r²SCAN+rVV10", "starting_structure": "a calculated one, made by putting other elements into a structure from the Materials Project or the Crystallography Open Database and relaxing it with the learned potential PET-OMat"}, "ground_state": {"method": "r²SCAN+rVV10", "program": "dft", "energy_above_hull_meV_per_atom": 9, "magnetic_order": "none"}, "run_times": {"this_property": ["r²SCAN+rVV10 single point with band energies, 5 runs (12 atoms, 24 k-points): from 8 s (bands at 44 k-points) to 44 s (bands at 277 k-points) on 16 vCPUs, summing to 1.9 min.", "r²SCAN+rVV10 single point with band energies, 2 runs (12 atoms, 24 k-points): 12 s (bands at 1 k-point) and 21 s (bands at 19 k-points) on 4 vCPUs (Intel Xeon).", "BoltzTraP2, band interpolation and Boltzmann transport (12 atoms, 6 bands, 561 irreducible k-points): 19 s on 4 vCPUs (AMD EPYC).", "Together these used 34 vCPU-minutes."]}}